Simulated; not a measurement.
{"formula": "CaLaAuSe3", "space_group": "Cmcm", "property": "band gap under pressure", "method": {"name": "r²SCAN+rVV10, from cells of slightly less and more volume with the shape and atoms relaxed, at 0 K", "program": "dft", "known_error": "In our tests of r²SCAN on nine mostly stiff crystals without moments, the gap's dE/d ln V was on average 1.0 eV from the measured one and its dE/dP 7 meV per GPa, though a soft crystal's error per GPa can be many times that."}, "notes": ["The slopes leave out spin–orbit coupling, which can change them.", "The remaining notes are on the crystal's structure and ground state.", "The gap in r²SCAN+rVV10 is typically 20 to 30% too narrow, by our tests."], "caution": "Some of these results are doubtful; see the notes after them.", "structure": {"cell": {"a": 4.12, "b": 13.526, "c": 11.038}, "sites": [["Ca", "4c", 0, 0.2387, 0.25], ["La", "4a", 0, 0, 0], ["Au", "4c", 0, 0.5275, 0.25], ["Se", "4c", 0, 0.9007, 0.25], ["Se", "8f", 0, 0.3481, 0.5716]], "relaxed_in": "r²SCAN+rVV10", "starting_structure": "a calculated one from the Alexandria database"}, "values": {"gap_slope_with_pressure_meV_per_GPa": 12.0, "gap_slope_with_log_volume_eV": -0.62, "least_direct_gap_slope_with_log_volume_eV": -0.62, "hydrostatic_bulk_modulus_GPa": 51.8}, "ground_state": {"method": "r²SCAN+rVV10", "program": "dft", "energy_above_hull_meV_per_atom": 129, "band_gap_eV": 1.51, "band_gap_with_spin_orbit_eV": 1.47, "magnetic_order": "none"}, "notes_on_the_results": {"notes": ["With 2% less and more volume (steps of 0.02 in ln V), and the shape and atoms relaxed, the pressure changes by +1.09 and −0.98 GPa, which is a bulk modulus of 51.8 GPa. Each 1% of volume changes a by 0.27%, b by 0.36% and c by 0.37%.", "The r²SCAN+rVV10 gap changes by +12 meV when squeezed and by −13 meV when stretched, so dE/d ln V is −0.62 eV and dE/dP is 12.0 meV per GPa.", "The gap stays direct, so the least direct gap has nearly the same slope.", "A slope of under 1 eV in the volume is within the method's error, so even its sign is unsure."]}, "run_times": {"this_property": ["r²SCAN+rVV10 relaxation in a fixed cell, 6 runs (12 atoms, 144 k-points): from 11 s (2 steps) to 29 s (4 steps) on 16 vCPUs, summing to 94 s.", "r²SCAN+rVV10 single point with band energies, 3 runs (12 atoms, bands at 31 k-points): from 14 s (48 k-points) to 14 s (40 k-points) on 4 vCPUs (AMD EPYC), summing to 42 s.", "Together these used 28 vCPU-minutes."]}}